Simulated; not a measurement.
{"material": "amorphous Ga₀.₈Zr₀.₂O₁.₆ on 4H-SiC", "family": "amorphous insulators on GaN and silicon carbide", "design": {"channel": "4H-SiC", "host": "Ga", "guest": "Zr", "share": 0.2, "nitrogen": 0}, "what": "one periodic stack of amorphous Ga₀.₈Zr₀.₂O₁.₆ and 4H-SiC(0001), with two interfaces", "formula": "Ga32Zr8C120H24O76Si120", "method": "Quenched from the melt with the learned potential PET-MAD, and partly relaxed in r²SCAN with the channel's inner planes held. The barriers use this stack's line-up, HSE06 edges for the channel, and dielectric-dependent PBE0 edges for the vibrating glass. The channel is two mirrored halves, whose backs are capped with hydrogen and face each other across a gap.", "check_against_measurements": {"summary": "Barriers for holes were compared with 18 photoemission values from three groups, mostly of simple oxides on GaN. A change of insulator within one group's values was 0.63 eV off, against 1.03 eV for predicting no change, but among the metal oxides alone it was hardly better than predicting no change. Barriers for electrons failed the same check (1.6 eV off, no better than no change), and oxynitrides, the interface's own dipole and the other properties are unchecked.", "properties": {"barrier for holes": {"bar": "missed, with an error in a change of 0.63 eV, where 0.5 was allowed and predicting no change gives 1.03", "least_change_taken_as_resolved": "0.65 eV"}}, "failed": {"barrier for electrons": "an error in a change of 1.63 eV, against a bar of 0.50 and 1.60 for predicting no change"}}, "known_limit": "Against 12 measured cases on GaN and SiC, ten of this method's conduction edges were within about 0.8 eV, as often high as low. MgO's was about 3 eV too low, and that of an oxide of Al and Ti 1.5 eV too high. So a change in the barrier for electrons between insulators was no better than predicting none.", "caveats": ["By our own rule, a cell is partly crystallised if its cations' strongest Bragg peak is over half a perfect crystal's. Glassy ones have 0.15 to 0.4 of it, and some lie between.", "The hybrid's gaps of these glasses can miss those of real films by about 2 eV either way. Silica's is 9.9 eV against a measured 8.9 (Afanas'ev and Stesmans, 2000), and MgO's barriers on GaN are 2.3 eV for holes and 0.1 for electrons, against a measured 1.2 and 2.8 (Supardan and colleagues, 2019)."], "quench_ps": 13.8, "partly_crystallised": false, "strongest_bragg_peak_of_the_cations": 0.234, "barriers_ev": {"electrons": -0.01, "holes": 1.998}, "r2scan_gap_at_one_k_point_ev": 2.681, "largest_force_left_ev_angstrom": 0.045, "structure_from_learned_potential": {"lattice_angstrom": [[9.228, 5.328, 0.0], [-9.228, 5.328, 0.0], [0.0, 0.0, 44.795]], "sites_fractional": [["Si", 0.9995, 0.4993, 0.6104], ["Si", 0.1698, 0.8409, 0.6135], ["Si", 0.9988, 0.0027, 0.6122], ["Si", 0.1668, 0.3399, 0.6139], ["Si", 0.336, 0.6727, 0.6123], ["Si", 0.336, 0.1721, 0.6124], ["Si", 0.5044, 0.506, 0.6129], ["Si", 0.668, 0.8379, 0.6116], ["Si", 0.5007, 0.006, 0.6119], ["Si", 0.6666, 0.3391, 0.6107], ["Si", 0.839, 0.6706, 0.6121], ["Si", 0.835, 0.1708, 0.6106], ["C", 0.1674, 0.6712, 0.5988], ["C", 0.3339, 0.0044, 0.598], ["C", 0.1675, 0.1713, 0.5994], ["C", 0.3363, 0.5045, 0.5991], ["C", 0.5016, 0.8387, 0.5979], ["C", 0.5001, 0.3388, 0.5978], ["C", 0.6703, 0.6707, 0.5986], ["C", 0.8339, 0.0036, 0.5974], ["C", 0.668, 0.1718, 0.5976], ["C", 0.8343, 0.5036, 0.5973], ["C", 0.0028, 0.8377, 0.5983], ["C", 0.0018, 0.3352, 0.5969], ["Si", 0.167, 0.6679, 0.5561], ["Si", 0.333, 0.0004, 0.5558], ["Si", 0.1667, 0.1676, 0.5564], ["Si", 0.3338, 0.5005, 0.5563], ["Si", 0.5001, 0.8342, 0.5558], ["Si", 0.4996, 0.3343, 0.5556], ["Si", 0.6672, 0.6671, 0.556], ["Si", 0.8334, 0.0005, 0.5555], ["Si", 0.6667, 0.1674, 0.5555], ["Si", 0.8334, 0.5007, 0.5553], ["Si", 0.0007, 0.8341, 0.5559], ["Si", 0.0006, 0.3334, 0.5553], ["C", 0.1667, 0.5, 0.5416], ["C", 0.3333, 0.8333, 0.5416], ["C", 0.1667, 1.0, 0.5416], ["C", 0.3333, 0.3333, 0.5416], ["C", 0.5, 0.6667, 0.5416], ["C", 0.5, 0.1667, 0.5416], ["C", 0.6667, 0.5, 0.5416], ["C", 0.8333, 0.8333, 0.5416], ["C", 0.6667, 1.0, 0.5416], ["C", 0.8333, 0.3333, 0.5416], ["C", 0.0, 0.6667, 0.5416], ["C", 0.0, 0.1667, 0.5416], ["Si", 0.1667, 0.5, 0.4994], ["Si", 0.3333, 0.8333, 0.4994], ["Si", 0.1667, 1.0, 0.4994], ["Si", 0.3333, 0.3333, 0.4994], ["Si", 0.5, 0.6667, 0.4994], ["Si", 0.5, 0.1667, 0.4994], ["Si", 0.6667, 0.5, 0.4994], ["Si", 0.8333, 0.8333, 0.4994], ["Si", 0.6667, 1.0, 0.4994], ["Si", 0.8333, 0.3333, 0.4994], ["Si", 0.0, 0.6667, 0.4994], ["Si", 0.0, 0.1667, 0.4994], ["C", 0.1667, 0.6667, 0.4853], ["C", 0.3333, 0.0, 0.4853], ["C", 0.1667, 0.1667, 0.4853], ["C", 0.3333, 0.5, 0.4853], ["C", 0.5, 0.8333, 0.4853], ["C", 0.5, 0.3333, 0.4853], ["C", 0.6667, 0.6667, 0.4853], ["C", 0.8333, 0.0, 0.4853], ["C", 0.6667, 0.1667, 0.4853], ["C", 0.8333, 0.5, 0.4853], ["C", 0.0, 0.8333, 0.4853], ["C", 0.0, 0.3333, 0.4853], ["Si", 0.1667, 0.6667, 0.4431], ["Si", 0.3333, 0.0, 0.4431], ["Si", 0.1667, 0.1667, 0.4431], ["Si", 0.3333, 0.5, 0.4431], ["Si", 0.5, 0.8333, 0.4431], ["Si", 0.5, 0.3333, 0.4431], ["Si", 0.6667, 0.6667, 0.4431], ["Si", 0.8333, 0.0, 0.4431], ["Si", 0.6667, 0.1667, 0.4431], ["Si", 0.8333, 0.5, 0.4431], ["Si", 0.0, 0.8333, 0.4431], ["Si", 0.0, 0.3333, 0.4431], ["C", 1.0, 0.5, 0.4292], ["C", 0.1667, 0.8333, 0.4292], ["C", 0.0, 0.0, 0.4292], ["C", 0.1667, 0.3333, 0.4292], ["C", 0.3333, 0.6667, 0.4292], ["C", 0.3333, 0.1667, 0.4292], ["C", 0.5, 0.5, 0.4292], ["C", 0.6667, 0.8333, 0.4292], ["C", 0.5, 1.0, 0.4292], ["C", 0.6667, 0.3333, 0.4292], ["C", 0.8333, 0.6667, 0.4292], ["C", 0.8333, 0.1667, 0.4292], ["Si", 1.0, 0.5, 0.3869], ["Si", 0.1667, 0.8333, 0.3869], ["Si", 0.0, 0.0, 0.3869], ["Si", 0.1667, 0.3333, 0.3869], ["Si", 0.3333, 0.6667, 0.3869], ["Si", 0.3333, 0.1667, 0.3869], ["Si", 0.5, 0.5, 0.3869], ["Si", 0.6667, 0.8333, 0.3869], ["Si", 0.5, 1.0, 0.3869], ["Si", 0.6667, 0.3333, 0.3869], ["Si", 0.8333, 0.6667, 0.3869], ["Si", 0.8333, 0.1667, 0.3869], ["C", 0.1667, 0.6667, 0.3729], ["C", 0.3333, 0.0, 0.3729], ["C", 0.1667, 0.1667, 0.3729], ["C", 0.3333, 0.5, 0.3729], ["C", 0.5, 0.8333, 0.3729], ["C", 0.5, 0.3333, 0.3729], ["C", 0.6667, 0.6667, 0.3729], ["C", 0.8333, 0.0, 0.3729], ["C", 0.6667, 0.1667, 0.3729], ["C", 0.8333, 0.5, 0.3729], ["C", 0.0, 0.8333, 0.3729], ["C", 0.0, 0.3333, 0.3729], ["H", 0.1667, 0.6667, 0.349], ["H", 0.3333, 0.0, 0.349], ["H", 0.1667, 0.1667, 0.349], ["H", 0.3333, 0.5, 0.349], ["H", 0.5, 0.8333, 0.349], ["H", 0.5, 0.3333, 0.349], ["H", 0.6667, 0.6667, 0.349], ["H", 0.8333, 0.0, 0.349], ["H", 0.6667, 0.1667, 0.349], ["H", 0.8333, 0.5, 0.349], ["H", 0.0, 0.8333, 0.349], ["H", 0.0, 0.3333, 0.349], ["Si", 0.9953, 0.4947, 0.0001], ["Si", 0.1613, 0.8283, 0.9994], ["Si", 0.0002, 0.9992, 0.9998], ["Si", 0.1625, 0.3265, 0.9973], ["Si", 0.3277, 0.6651, 0.0001], ["Si", 0.3302, 0.1651, 0.9996], ["Si", 0.4928, 0.4987, 0.0018], ["Si", 0.6609, 0.8313, 0.9999], ["Si", 0.4917, 0.9968, 0.0005], ["Si", 0.6627, 0.3341, 0.9991], ["Si", 0.83, 0.6659, 0.0017], ["Si", 0.8254, 0.1603, 0.9987], ["C", 0.1621, 0.6643, 0.014], ["C", 0.3263, 0.9968, 0.0137], ["C", 0.1648, 0.1651, 0.0138], ["C", 0.3255, 0.4967, 0.0135], ["C", 0.495, 0.8317, 0.0143], ["C", 0.4959, 0.3319, 0.014], ["C", 0.6624, 0.6653, 0.0145], ["C", 0.8313, 0.9969, 0.0133], ["C", 0.6611, 0.1657, 0.0132], ["C", 0.8296, 0.498, 0.0141], ["C", 0.9977, 0.8319, 0.0138], ["C", 0.9958, 0.3271, 0.0126], ["Si", 0.1661, 0.6665, 0.0562], ["Si", 0.3319, 0.9993, 0.0561], ["Si", 0.1663, 0.1668, 0.0559], ["Si", 0.3313, 0.499, 0.056], ["Si", 0.4992, 0.8331, 0.0563], ["Si", 0.4993, 0.3328, 0.0562], ["Si", 0.666, 0.6667, 0.0565], ["Si", 0.8332, 0.9997, 0.0558], ["Si", 0.666, 0.1669, 0.0557], ["Si", 0.8325, 0.4993, 0.0562], ["Si", 1.0, 0.8333, 0.0563], ["Si", 0.9994, 0.3318, 0.0554], ["C", 0.1667, 0.5, 0.0701], ["C", 0.3333, 0.8333, 0.0701], ["C", 0.1667, 1.0, 0.0701], ["C", 0.3333, 0.3333, 0.0701], ["C", 0.5, 0.6667, 0.0701], ["C", 0.5, 0.1667, 0.0701], ["C", 0.6667, 0.5, 0.0701], ["C", 0.8333, 0.8333, 0.0701], ["C", 0.6667, 1.0, 0.0701], ["C", 0.8333, 0.3333, 0.0701], ["C", 0.0, 0.6667, 0.0701], ["C", 0.0, 0.1667, 0.0701], ["Si", 0.1667, 0.5, 0.1124], ["Si", 0.3333, 0.8333, 0.1124], ["Si", 0.1667, 1.0, 0.1124], ["Si", 0.3333, 0.3333, 0.1124], ["Si", 0.5, 0.6667, 0.1124], ["Si", 0.5, 0.1667, 0.1124], ["Si", 0.6667, 0.5, 0.1124], ["Si", 0.8333, 0.8333, 0.1124], ["Si", 0.6667, 1.0, 0.1124], ["Si", 0.8333, 0.3333, 0.1124], ["Si", 0.0, 0.6667, 0.1124], ["Si", 0.0, 0.1667, 0.1124], ["C", 0.1667, 0.6667, 0.1265], ["C", 0.3333, 0.0, 0.1265], ["C", 0.1667, 0.1667, 0.1265], ["C", 0.3333, 0.5, 0.1265], ["C", 0.5, 0.8333, 0.1265], ["C", 0.5, 0.3333, 0.1265], ["C", 0.6667, 0.6667, 0.1265], ["C", 0.8333, 0.0, 0.1265], ["C", 0.6667, 0.1667, 0.1265], ["C", 0.8333, 0.5, 0.1265], ["C", 0.0, 0.8333, 0.1265], ["C", 0.0, 0.3333, 0.1265], ["Si", 0.1667, 0.6667, 0.1686], ["Si", 0.3333, 0.0, 0.1686], ["Si", 0.1667, 0.1667, 0.1686], ["Si", 0.3333, 0.5, 0.1686], ["Si", 0.5, 0.8333, 0.1686], ["Si", 0.5, 0.3333, 0.1686], ["Si", 0.6667, 0.6667, 0.1686], ["Si", 0.8333, 0.0, 0.1686], ["Si", 0.6667, 0.1667, 0.1686], ["Si", 0.8333, 0.5, 0.1686], ["Si", 0.0, 0.8333, 0.1686], ["Si", 0.0, 0.3333, 0.1686], ["C", 1.0, 0.5, 0.1826], ["C", 0.1667, 0.8333, 0.1826], ["C", 0.0, 0.0, 0.1826], ["C", 0.1667, 0.3333, 0.1826], ["C", 0.3333, 0.6667, 0.1826], ["C", 0.3333, 0.1667, 0.1826], ["C", 0.5, 0.5, 0.1826], ["C", 0.6667, 0.8333, 0.1826], ["C", 0.5, 1.0, 0.1826], ["C", 0.6667, 0.3333, 0.1826], ["C", 0.8333, 0.6667, 0.1826], ["C", 0.8333, 0.1667, 0.1826], ["Si", 1.0, 0.5, 0.2248], ["Si", 0.1667, 0.8333, 0.2248], ["Si", 0.0, 0.0, 0.2248], ["Si", 0.1667, 0.3333, 0.2248], ["Si", 0.3333, 0.6667, 0.2248], ["Si", 0.3333, 0.1667, 0.2248], ["Si", 0.5, 0.5, 0.2248], ["Si", 0.6667, 0.8333, 0.2248], ["Si", 0.5, 1.0, 0.2248], ["Si", 0.6667, 0.3333, 0.2248], ["Si", 0.8333, 0.6667, 0.2248], ["Si", 0.8333, 0.1667, 0.2248], ["C", 0.1667, 0.6667, 0.2389], ["C", 0.3333, 0.0, 0.2389], ["C", 0.1667, 0.1667, 0.2389], ["C", 0.3333, 0.5, 0.2389], ["C", 0.5, 0.8333, 0.2389], ["C", 0.5, 0.3333, 0.2389], ["C", 0.6667, 0.6667, 0.2389], ["C", 0.8333, 0.0, 0.2389], ["C", 0.6667, 0.1667, 0.2389], ["C", 0.8333, 0.5, 0.2389], ["C", 0.0, 0.8333, 0.2389], ["C", 0.0, 0.3333, 0.2389], ["H", 0.1667, 0.6667, 0.2628], ["H", 0.3333, 0.0, 0.2628], ["H", 0.1667, 0.1667, 0.2628], ["H", 0.3333, 0.5, 0.2628], ["H", 0.5, 0.8333, 0.2628], ["H", 0.5, 0.3333, 0.2628], ["H", 0.6667, 0.6667, 0.2628], ["H", 0.8333, 0.0, 0.2628], ["H", 0.6667, 0.1667, 0.2628], ["H", 0.8333, 0.5, 0.2628], ["H", 0.0, 0.8333, 0.2628], ["H", 0.0, 0.3333, 0.2628], ["O", 0.8284, 0.1686, 0.6476], ["O", 0.4497, 0.3302, 0.773], ["O", 0.5264, 0.7349, 0.7022], ["O", 0.6556, 0.8688, 0.8055], ["O", 0.5226, 0.0793, 0.9124], ["O", 0.361, 0.4454, 0.8967], ["Ga", 0.5023, 0.3444, 0.6748], ["Ga", 0.9865, 0.8184, 0.9395], ["O", 0.3557, 0.3086, 0.7025], ["Ga", 0.5601, 0.0585, 0.7226], ["O", 0.3792, 0.9115, 0.7059], ["O", 0.8266, 0.6709, 0.9644], ["Ga", 0.6607, 0.5085, 0.9476], ["O", 0.9999, 0.17, 0.6959], ["O", 0.3182, 0.6618, 0.9633], ["O", 0.6051, 0.9533, 0.7508], ["O", 0.1201, 0.4377, 0.851], ["Ga", 0.918, 0.6128, 0.8796], ["O", 0.7669, 0.7777, 0.7538], ["Ga", 0.7938, 0.6541, 0.7288], ["Zr", 0.5162, 0.4541, 0.8647], ["O", 0.7222, 0.3827, 0.8104], ["O", 0.5231, 0.5117, 0.6505], ["Ga", 0.9014, 0.0844, 0.8736], ["Zr", 0.2412, 0.5947, 0.8183], ["Ga", 0.8312, 0.3786, 0.7354], ["O", 0.9981, 0.6694, 0.9173], ["Zr", 0.6422, 0.9895, 0.9358], ["O", 0.6722, 0.8388, 0.6481], ["O", 0.3005, 0.7921, 0.8078], ["Ga", 0.5828, 0.2697, 0.7831], ["O", 0.0193, 0.9959, 0.9628], ["O", 0.6137, 0.5709, 0.9142], ["O", 0.2081, 0.0405, 0.9125], ["O", 0.9456, 0.7057, 0.7032], ["O", 0.3517, 0.1815, 0.6492], ["O", 0.4093, 0.6601, 0.8459], ["O", 0.1116, 0.602, 0.6921], ["O", 0.497, 0.6251, 0.7618], ["Zr", 0.3739, 0.4374, 0.7374], ["Ga", 0.9267, 0.374, 0.8374], ["Ga", 0.8275, 0.0195, 0.6757], ["O", 0.4954, 0.5072, 0.965], ["O", 0.8983, 0.8794, 0.9127], ["O", 0.0127, 0.5304, 0.8105], ["Zr", 0.4209, 0.5989, 0.9301], ["O", 0.8293, 0.1823, 0.8482], ["Ga", 0.8898, 0.816, 0.8438], ["O", 0.2628, 0.4987, 0.7096], ["O", 0.2145, 0.5616, 0.9129], ["O", 0.0417, 0.7861, 0.8596], ["O", 0.5015, 0.0233, 0.6482], ["O", 0.5433, 0.089, 0.7981], ["Ga", 0.1606, 0.1619, 0.708], ["Ga", 0.1225, 0.6231, 0.9393], ["O", 0.1745, 0.2412, 0.7465], ["O", 0.5659, 0.3092, 0.8757], ["Ga", 0.9289, 0.5697, 0.6751], ["Ga", 0.6662, 0.7027, 0.7918], ["O", 0.6586, 0.3497, 0.9624], ["Ga", 0.6408, 0.6883, 0.6764], ["O", 0.9808, 0.9933, 0.6486], ["O", 0.7599, 0.6415, 0.8676], ["O", 0.6241, 0.5399, 0.7053], ["O", 0.1742, 0.8592, 0.6505], ["O", 0.7445, 0.873, 0.8624], ["O", 0.0001, 0.3765, 0.7366], ["Ga", 0.3749, 0.0646, 0.9355], ["O", 0.476, 0.9917, 0.9637], ["Zr", 0.0564, 0.3848, 0.6859], ["O", 0.5579, 0.7873, 0.91], ["Zr", 0.656, 0.1821, 0.8752], ["O", 0.6428, 0.8289, 0.9638], ["O", 0.7641, 0.0938, 0.9006], ["O", 0.1572, 0.3543, 0.6498], ["Zr", 0.3255, 0.7097, 0.6909], ["O", 0.0634, 0.212, 0.9006], ["O", 0.517, 0.1839, 0.6933], ["Ga", 0.5726, 0.8371, 0.844], ["O", 0.5351, 0.984, 0.8533], ["O", 0.1711, 0.3121, 0.9608], ["O", 0.8513, 0.7261, 0.8065], ["O", 0.9842, 0.4785, 0.6464], ["O", 0.1509, 0.817, 0.9616], ["Ga", 0.694, 0.0462, 0.7869], ["O", 0.816, 0.8526, 0.6938], ["Ga", 0.1285, 0.1538, 0.9351], ["Ga", 0.8632, 0.5607, 0.797], ["O", 0.2353, 0.4343, 0.7877], ["O", 0.8549, 0.6712, 0.6493], ["O", 0.338, 0.3289, 0.842], ["O", 0.5606, 0.5512, 0.8181], ["O", 0.3139, 0.054, 0.8453], ["Ga", 0.0483, 0.288, 0.766], ["O", 0.8591, 0.4226, 0.8719], ["O", 0.7985, 0.1351, 0.963], ["O", 0.1648, 0.0019, 0.6967], ["O", 0.8348, 0.3806, 0.6934], ["O", 0.3292, 0.164, 0.9627], ["Ga", 0.6122, 0.7944, 0.7386], ["O", 0.0138, 0.0164, 0.8537], ["O", 0.9935, 0.491, 0.9643], ["O", 0.8307, 0.536, 0.755], ["O", 0.8846, 0.1889, 0.7876], ["O", 0.7017, 0.0735, 0.6959], ["Ga", 0.3359, 0.0202, 0.6751], ["Ga", 0.3937, 0.9696, 0.8249], ["Ga", 0.7216, 0.7605, 0.8977], ["O", 0.6604, 0.3418, 0.6477], ["Ga", 0.1633, 0.9897, 0.8699], ["O", 0.6529, 0.2303, 0.7476], ["Ga", 0.1741, 0.4036, 0.8873], ["Ga", 0.9925, 0.8636, 0.6769], ["O", 0.3442, 0.6847, 0.6484], ["Ga", 0.6751, 0.1926, 0.6689], ["Ga", 0.3827, 0.3948, 0.8046]]}, "structure_after_r2scan": {"lattice_angstrom": [[9.228, 5.328, 0.0], [-9.228, 5.328, 0.0], [0.0, 0.0, 44.795]], "sites_fractional": [["Si", 0.9992, 0.4976, 0.6101], ["Si", 0.1692, 0.8385, 0.6126], ["Si", 0.0, 0.0016, 0.6121], ["Si", 0.1668, 0.337, 0.614], ["Si", 0.3363, 0.6702, 0.6123], ["Si", 0.3376, 0.1708, 0.6129], ["Si", 0.5044, 0.5025, 0.6127], ["Si", 0.6693, 0.836, 0.6114], ["Si", 0.5017, 0.0036, 0.6113], ["Si", 0.6669, 0.3364, 0.6107], ["Si", 0.8386, 0.6687, 0.6114], ["Si", 0.8365, 0.1694, 0.6106], ["C", 0.1677, 0.6691, 0.5988], ["C", 0.3348, 0.0029, 0.5979], ["C", 0.1687, 0.1697, 0.5997], ["C", 0.3359, 0.5019, 0.5993], ["C", 0.5023, 0.8363, 0.5979], ["C", 0.5008, 0.3362, 0.5977], ["C", 0.6699, 0.6687, 0.5983], ["C", 0.8351, 0.0024, 0.5975], ["C", 0.6694, 0.1699, 0.5975], ["C", 0.8342, 0.5018, 0.5971], ["C", 0.0025, 0.8363, 0.598], ["C", 0.0027, 0.3339, 0.597], ["Si", 0.167, 0.6675, 0.556], ["Si", 0.3332, 0.0004, 0.5558], ["Si", 0.1671, 0.1674, 0.5565], ["Si", 0.3336, 0.4998, 0.5564], ["Si", 0.5003, 0.8338, 0.5558], ["Si", 0.4997, 0.3338, 0.5557], ["Si", 0.667, 0.6667, 0.5558], ["Si", 0.8337, 0.0004, 0.5555], ["Si", 0.6671, 0.1672, 0.5555], ["Si", 0.8332, 0.5003, 0.5553], ["Si", 0.0006, 0.8339, 0.5557], ["Si", 0.0007, 0.3331, 0.5554], ["C", 0.1667, 0.5, 0.5416], ["C", 0.3333, 0.8333, 0.5416], ["C", 0.1667, 1.0, 0.5416], ["C", 0.3333, 0.3333, 0.5416], ["C", 0.5, 0.6667, 0.5416], ["C", 0.5, 0.1667, 0.5416], ["C", 0.6667, 0.5, 0.5416], ["C", 0.8333, 0.8333, 0.5416], ["C", 0.6667, 1.0, 0.5416], ["C", 0.8333, 0.3333, 0.5416], ["C", 0.0, 0.6667, 0.5416], ["C", 0.0, 0.1667, 0.5416], ["Si", 0.1667, 0.5, 0.4994], ["Si", 0.3333, 0.8333, 0.4994], ["Si", 0.1667, 1.0, 0.4994], ["Si", 0.3333, 0.3333, 0.4994], ["Si", 0.5, 0.6667, 0.4994], ["Si", 0.5, 0.1667, 0.4994], ["Si", 0.6667, 0.5, 0.4994], ["Si", 0.8333, 0.8333, 0.4994], ["Si", 0.6667, 1.0, 0.4994], ["Si", 0.8333, 0.3333, 0.4994], ["Si", 0.0, 0.6667, 0.4994], ["Si", 0.0, 0.1667, 0.4994], ["C", 0.1667, 0.6667, 0.4853], ["C", 0.3333, 0.0, 0.4853], ["C", 0.1667, 0.1667, 0.4853], ["C", 0.3333, 0.5, 0.4853], ["C", 0.5, 0.8333, 0.4853], ["C", 0.5, 0.3333, 0.4853], ["C", 0.6667, 0.6667, 0.4853], ["C", 0.8333, 0.0, 0.4853], ["C", 0.6667, 0.1667, 0.4853], ["C", 0.8333, 0.5, 0.4853], ["C", 0.0, 0.8333, 0.4853], ["C", 0.0, 0.3333, 0.4853], ["Si", 0.1667, 0.6667, 0.4431], ["Si", 0.3333, 0.0, 0.4431], ["Si", 0.1667, 0.1667, 0.4431], ["Si", 0.3333, 0.5, 0.4431], ["Si", 0.5, 0.8333, 0.4431], ["Si", 0.5, 0.3333, 0.4431], ["Si", 0.6667, 0.6667, 0.4431], ["Si", 0.8333, 0.0, 0.4431], ["Si", 0.6667, 0.1667, 0.4431], ["Si", 0.8333, 0.5, 0.4431], ["Si", 0.0, 0.8333, 0.4431], ["Si", 0.0, 0.3333, 0.4431], ["C", 1.0, 0.5, 0.4292], ["C", 0.1667, 0.8333, 0.4292], ["C", 0.0, 0.0, 0.4292], ["C", 0.1667, 0.3333, 0.4292], ["C", 0.3333, 0.6667, 0.4292], ["C", 0.3333, 0.1667, 0.4292], ["C", 0.5, 0.5, 0.4292], ["C", 0.6667, 0.8333, 0.4292], ["C", 0.5, 1.0, 0.4292], ["C", 0.6667, 0.3333, 0.4292], ["C", 0.8333, 0.6667, 0.4292], ["C", 0.8333, 0.1667, 0.4292], ["Si", 1.0, 0.5, 0.3869], ["Si", 0.1667, 0.8333, 0.3869], ["Si", 0.0, 0.0, 0.3869], ["Si", 0.1667, 0.3333, 0.3869], ["Si", 0.3333, 0.6667, 0.3869], ["Si", 0.3333, 0.1667, 0.3869], ["Si", 0.5, 0.5, 0.3869], ["Si", 0.6667, 0.8333, 0.3869], ["Si", 0.5, 1.0, 0.3869], ["Si", 0.6667, 0.3333, 0.3869], ["Si", 0.8333, 0.6667, 0.3869], ["Si", 0.8333, 0.1667, 0.3869], ["C", 0.1667, 0.6667, 0.3729], ["C", 0.3333, 0.0, 0.3729], ["C", 0.1667, 0.1667, 0.3729], ["C", 0.3333, 0.5, 0.3729], ["C", 0.5, 0.8333, 0.3729], ["C", 0.5, 0.3333, 0.3729], ["C", 0.6667, 0.6667, 0.3729], ["C", 0.8333, 0.0, 0.3729], ["C", 0.6667, 0.1667, 0.3729], ["C", 0.8333, 0.5, 0.3729], ["C", 0.0, 0.8333, 0.3729], ["C", 0.0, 0.3333, 0.3729], ["H", 0.1667, 0.6667, 0.349], ["H", 0.3333, 0.0, 0.349], ["H", 0.1667, 0.1667, 0.349], ["H", 0.3333, 0.5, 0.349], ["H", 0.5, 0.8333, 0.349], ["H", 0.5, 0.3333, 0.349], ["H", 0.6667, 0.6667, 0.349], ["H", 0.8333, 0.0, 0.349], ["H", 0.6667, 0.1667, 0.349], ["H", 0.8333, 0.5, 0.349], ["H", 0.0, 0.8333, 0.349], ["H", 0.0, 0.3333, 0.349], ["Si", 0.9976, 0.4942, 1.0], ["Si", 0.1638, 0.8277, 0.9998], ["Si", 0.0022, 0.998, 0.9998], ["Si", 0.1648, 0.3262, 0.9976], ["Si", 0.3301, 0.6649, 0.0002], ["Si", 0.3321, 0.1647, 0.9994], ["Si", 0.4958, 0.4982, 0.0018], ["Si", 0.6626, 0.8303, 0.9999], ["Si", 0.4944, 0.9966, 0.0004], ["Si", 0.6649, 0.333, 0.9994], ["Si", 0.8329, 0.6656, 0.0017], ["Si", 0.8279, 0.1601, 0.9989], ["C", 0.1643, 0.6635, 0.0142], ["C", 0.3292, 0.9971, 0.0136], ["C", 0.1666, 0.1642, 0.0138], ["C", 0.3285, 0.4968, 0.0134], ["C", 0.4971, 0.8316, 0.0142], ["C", 0.4975, 0.3311, 0.0139], ["C", 0.6648, 0.6648, 0.0144], ["C", 0.8331, 0.9962, 0.0132], ["C", 0.6633, 0.165, 0.0132], ["C", 0.8319, 0.4976, 0.0141], ["C", 0.9996, 0.8313, 0.014], ["C", 0.9976, 0.3268, 0.0127], ["Si", 0.1664, 0.6663, 0.0562], ["Si", 0.3323, 0.9994, 0.056], ["Si", 0.1666, 0.1665, 0.0559], ["Si", 0.3317, 0.499, 0.0559], ["Si", 0.4994, 0.8331, 0.0562], ["Si", 0.4994, 0.3325, 0.0561], ["Si", 0.6664, 0.6666, 0.0564], ["Si", 0.8336, 0.9994, 0.0557], ["Si", 0.6662, 0.1667, 0.0558], ["Si", 0.8329, 0.4992, 0.0562], ["Si", 0.0001, 0.8331, 0.0563], ["Si", 0.9997, 0.3316, 0.0554], ["C", 0.1667, 0.5, 0.0701], ["C", 0.3333, 0.8333, 0.0701], ["C", 0.1667, 1.0, 0.0701], ["C", 0.3333, 0.3333, 0.0701], ["C", 0.5, 0.6667, 0.0701], ["C", 0.5, 0.1667, 0.0701], ["C", 0.6667, 0.5, 0.0701], ["C", 0.8333, 0.8333, 0.0701], ["C", 0.6667, 1.0, 0.0701], ["C", 0.8333, 0.3333, 0.0701], ["C", 0.0, 0.6667, 0.0701], ["C", 0.0, 0.1667, 0.0701], ["Si", 0.1667, 0.5, 0.1124], ["Si", 0.3333, 0.8333, 0.1124], ["Si", 0.1667, 1.0, 0.1124], ["Si", 0.3333, 0.3333, 0.1124], ["Si", 0.5, 0.6667, 0.1124], ["Si", 0.5, 0.1667, 0.1124], ["Si", 0.6667, 0.5, 0.1124], ["Si", 0.8333, 0.8333, 0.1124], ["Si", 0.6667, 1.0, 0.1124], ["Si", 0.8333, 0.3333, 0.1124], ["Si", 0.0, 0.6667, 0.1124], ["Si", 0.0, 0.1667, 0.1124], ["C", 0.1667, 0.6667, 0.1265], ["C", 0.3333, 0.0, 0.1265], ["C", 0.1667, 0.1667, 0.1265], ["C", 0.3333, 0.5, 0.1265], ["C", 0.5, 0.8333, 0.1265], ["C", 0.5, 0.3333, 0.1265], ["C", 0.6667, 0.6667, 0.1265], ["C", 0.8333, 0.0, 0.1265], ["C", 0.6667, 0.1667, 0.1265], ["C", 0.8333, 0.5, 0.1265], ["C", 0.0, 0.8333, 0.1265], ["C", 0.0, 0.3333, 0.1265], ["Si", 0.1667, 0.6667, 0.1686], ["Si", 0.3333, 0.0, 0.1686], ["Si", 0.1667, 0.1667, 0.1686], ["Si", 0.3333, 0.5, 0.1686], ["Si", 0.5, 0.8333, 0.1686], ["Si", 0.5, 0.3333, 0.1686], ["Si", 0.6667, 0.6667, 0.1686], ["Si", 0.8333, 0.0, 0.1686], ["Si", 0.6667, 0.1667, 0.1686], ["Si", 0.8333, 0.5, 0.1686], ["Si", 0.0, 0.8333, 0.1686], ["Si", 0.0, 0.3333, 0.1686], ["C", 1.0, 0.5, 0.1826], ["C", 0.1667, 0.8333, 0.1826], ["C", 0.0, 0.0, 0.1826], ["C", 0.1667, 0.3333, 0.1826], ["C", 0.3333, 0.6667, 0.1826], ["C", 0.3333, 0.1667, 0.1826], ["C", 0.5, 0.5, 0.1826], ["C", 0.6667, 0.8333, 0.1826], ["C", 0.5, 1.0, 0.1826], ["C", 0.6667, 0.3333, 0.1826], ["C", 0.8333, 0.6667, 0.1826], ["C", 0.8333, 0.1667, 0.1826], ["Si", 1.0, 0.5, 0.2248], ["Si", 0.1667, 0.8333, 0.2248], ["Si", 0.0, 0.0, 0.2248], ["Si", 0.1667, 0.3333, 0.2248], ["Si", 0.3333, 0.6667, 0.2248], ["Si", 0.3333, 0.1667, 0.2248], ["Si", 0.5, 0.5, 0.2248], ["Si", 0.6667, 0.8333, 0.2248], ["Si", 0.5, 1.0, 0.2248], ["Si", 0.6667, 0.3333, 0.2248], ["Si", 0.8333, 0.6667, 0.2248], ["Si", 0.8333, 0.1667, 0.2248], ["C", 0.1667, 0.6667, 0.2389], ["C", 0.3333, 0.0, 0.2389], ["C", 0.1667, 0.1667, 0.2389], ["C", 0.3333, 0.5, 0.2389], ["C", 0.5, 0.8333, 0.2389], ["C", 0.5, 0.3333, 0.2389], ["C", 0.6667, 0.6667, 0.2389], ["C", 0.8333, 0.0, 0.2389], ["C", 0.6667, 0.1667, 0.2389], ["C", 0.8333, 0.5, 0.2389], ["C", 0.0, 0.8333, 0.2389], ["C", 0.0, 0.3333, 0.2389], ["H", 0.1667, 0.6667, 0.2628], ["H", 0.3333, 0.0, 0.2628], ["H", 0.1667, 0.1667, 0.2628], ["H", 0.3333, 0.5, 0.2628], ["H", 0.5, 0.8333, 0.2628], ["H", 0.5, 0.3333, 0.2628], ["H", 0.6667, 0.6667, 0.2628], ["H", 0.8333, 0.0, 0.2628], ["H", 0.6667, 0.1667, 0.2628], ["H", 0.8333, 0.5, 0.2628], ["H", 0.0, 0.8333, 0.2628], ["H", 0.0, 0.3333, 0.2628], ["O", 0.8338, 0.1663, 0.6481], ["O", 0.445, 0.2955, 0.7753], ["O", 0.5313, 0.7062, 0.6996], ["O", 0.6435, 0.8329, 0.8048], ["O", 0.5366, 0.078, 0.9118], ["O", 0.3724, 0.4357, 0.8998], ["Ga", 0.515, 0.3464, 0.6772], ["Ga", 0.9983, 0.8156, 0.9398], ["O", 0.3705, 0.3132, 0.7058], ["Ga", 0.5552, 0.0358, 0.7212], ["O", 0.379, 0.8948, 0.703], ["O", 0.8327, 0.6697, 0.9642], ["Ga", 0.6682, 0.5067, 0.9479], ["O", 0.0001, 0.154, 0.7], ["O", 0.3228, 0.6625, 0.9631], ["O", 0.5724, 0.9045, 0.7477], ["O", 0.1354, 0.4266, 0.8531], ["Ga", 0.9316, 0.606, 0.8803], ["O", 0.7778, 0.7647, 0.7526], ["Ga", 0.8108, 0.6456, 0.7278], ["Zr", 0.5302, 0.4507, 0.8664], ["O", 0.7341, 0.3563, 0.8082], ["O", 0.5245, 0.5053, 0.6499], ["Ga", 0.916, 0.0758, 0.8737], ["Zr", 0.2604, 0.5729, 0.8201], ["Ga", 0.8213, 0.3598, 0.7347], ["O", 0.0144, 0.6686, 0.9174], ["Zr", 0.6528, 0.9895, 0.9357], ["O", 0.6795, 0.8366, 0.648], ["O", 0.3157, 0.7703, 0.811], ["Ga", 0.5828, 0.2427, 0.7832], ["O", 0.0244, 0.9935, 0.9629], ["O", 0.6251, 0.5695, 0.9141], ["O", 0.22, 0.0304, 0.9128], ["O", 0.965, 0.7053, 0.7023], ["O", 0.3556, 0.179, 0.6497], ["O", 0.4295, 0.6382, 0.849], ["O", 0.1148, 0.5866, 0.6911], ["O", 0.5163, 0.6001, 0.7596], ["Zr", 0.3475, 0.4164, 0.7436], ["Ga", 0.9461, 0.3692, 0.8395], ["Ga", 0.8272, 0.0057, 0.6745], ["O", 0.502, 0.5061, 0.9648], ["O", 0.9112, 0.874, 0.9123], ["O", 0.0258, 0.5165, 0.8113], ["Zr", 0.4326, 0.6002, 0.9306], ["O", 0.8477, 0.1753, 0.8476], ["Ga", 0.9036, 0.8043, 0.8432], ["O", 0.2565, 0.484, 0.713], ["O", 0.2256, 0.5562, 0.9133], ["O", 0.056, 0.7767, 0.8594], ["O", 0.5046, 0.019, 0.6478], ["O", 0.5355, 0.0578, 0.7966], ["Ga", 0.1806, 0.1599, 0.7069], ["Ga", 0.1353, 0.6203, 0.9399], ["O", 0.1613, 0.207, 0.747], ["O", 0.5834, 0.3057, 0.8754], ["Ga", 0.9214, 0.5606, 0.6746], ["Ga", 0.6733, 0.6795, 0.7912], ["O", 0.6601, 0.3456, 0.9626], ["Ga", 0.6584, 0.6774, 0.6737], ["O", 0.9842, 0.9928, 0.6488], ["O", 0.7748, 0.6345, 0.8681], ["O", 0.6653, 0.5308, 0.699], ["O", 0.1709, 0.8558, 0.6496], ["O", 0.7586, 0.8652, 0.8615], ["O", 0.9852, 0.3487, 0.7345], ["Ga", 0.388, 0.0643, 0.9355], ["O", 0.4818, 0.9912, 0.9633], ["Zr", 0.0479, 0.3753, 0.6852], ["O", 0.571, 0.785, 0.9092], ["Zr", 0.6689, 0.1746, 0.8742], ["O", 0.6444, 0.8254, 0.9637], ["O", 0.7764, 0.0864, 0.9], ["O", 0.1541, 0.3444, 0.6504], ["Zr", 0.3307, 0.6911, 0.6914], ["O", 0.0767, 0.2009, 0.9018], ["O", 0.5195, 0.173, 0.6934], ["Ga", 0.5816, 0.8213, 0.8447], ["O", 0.5507, 0.9738, 0.8527], ["O", 0.1759, 0.3116, 0.9612], ["O", 0.8606, 0.7074, 0.8062], ["O", 0.9797, 0.4736, 0.646], ["O", 0.156, 0.8158, 0.9624], ["Ga", 0.6639, 0.9945, 0.7835], ["O", 0.8248, 0.8447, 0.6935], ["Ga", 0.1455, 0.1523, 0.9372], ["Ga", 0.8726, 0.5398, 0.797], ["O", 0.2806, 0.4383, 0.7898], ["O", 0.8527, 0.6694, 0.6488], ["O", 0.3483, 0.3188, 0.8457], ["O", 0.5781, 0.5282, 0.8187], ["O", 0.3287, 0.0424, 0.847], ["Ga", 0.9765, 0.1803, 0.746], ["O", 0.8726, 0.4152, 0.8728], ["O", 0.803, 0.1346, 0.963], ["O", 0.1765, 0.9976, 0.6958], ["O", 0.8328, 0.3717, 0.6928], ["O", 0.3313, 0.1623, 0.962], ["Ga", 0.619, 0.7681, 0.7357], ["O", 0.0272, 0.0056, 0.8538], ["O", 0.9989, 0.4905, 0.9642], ["O", 0.8365, 0.5217, 0.7544], ["O", 0.854, 0.099, 0.7757], ["O", 0.7068, 0.0641, 0.6959], ["Ga", 0.3423, 0.0129, 0.6735], ["Ga", 0.3985, 0.9498, 0.8264], ["Ga", 0.7348, 0.7574, 0.8974], ["O", 0.6621, 0.3347, 0.6477], ["Ga", 0.1747, 0.9797, 0.8709], ["O", 0.6493, 0.2039, 0.747], ["Ga", 0.1875, 0.3928, 0.8895], ["Ga", 0.0054, 0.8614, 0.6757], ["O", 0.3444, 0.6789, 0.6485], ["Ga", 0.6765, 0.1848, 0.6687], ["Ga", 0.397, 0.3703, 0.8075]]}, "definitions": "The barrier for holes is the channel's valence edge less the insulator's, and that for electrons is the insulator's conduction edge less the channel's. By our own rule, the glass's valence edge passes over one filled level for every 20 anions, which in oxides usually puts it 0.2 to 0.7 eV under the highest, and with nitrogen can put it further. Its conduction edge passes over up to as many empty levels that are spread over fewer than ten atoms.", "run_times": ["r²SCAN and HSE06 on the channel's crystal (8 atoms): 8 s on 16 vCPUs (Intel Xeon).", "melt, quench and vibrations of the glass with PET-MAD, 6 runs (117 atoms): 2,547 to 2,969 s each on 4 vCPUs (AMD EPYC).", "r²SCAN relaxation of the glass in the DFT code, 6 runs (117 atoms): 190 to 483 s each on 16 vCPUs (AMD EPYC, Intel Xeon).", "levels of the glass in the DFT code, once with HSE06 and twice with dielectric-dependent PBE0, 6 runs (117 atoms): 322 to 690 s each on 16 vCPUs (AMD EPYC, Intel Xeon).", "melt and quench of the insulator on the channel with PET-MAD, 10 runs (284 atoms): 538 to 1,814 s each on 16 vCPUs (AMD EPYC, Intel Xeon).", "r²SCAN relaxation of the stack in the DFT code, 10 runs (380 atoms): 202 to 632 s each on 16 vCPUs (Intel Xeon)."]}